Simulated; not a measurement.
{"series": "Responses to fields and strains: AlN with n Ca on cation sites and n Ge on cation sites, in a cell of 48 formula units, stress-free", "what_changes": "the number n", "about": "These values are gathered from the members' own records, and the series may have further members that aren't given here. A pair of members is compared in the methods that have both. The methods disagree on it if two put it in opposite orders, each by more than any stated margin, and it's otherwise too close to tell if one is within that margin. Signs are counted likewise. A percentage is null where the mean size is within the margin. Agreement between methods doesn't show that they're right.", "quantities": [{"quantity": "the wurtzite phase's static permittivity along c", "methods_and_checks": ["DFT, for one domain at 0 K, from structures that the learned potential PET-MAD proposed. Each functional has its own relaxations. Against measurements, the static permittivity of stress-free cells in r²SCAN+rVV10 had errors of −35 to +15% (9 values) in AlN and its alloys."], "members": [{"member": "n = 0 (Al48N48)", "r²SCAN+rVV10": 9.15, "r²SCAN": 9.17, "PBEsol": 9.79, "LDA": 9.53, "HSE06": 9.15}, {"member": "n = 2 (Al44Ca2Ge2N48)", "r²SCAN+rVV10": 9.48, "r²SCAN": 9.5, "PBEsol": 10.15, "LDA": 9.88, "HSE06": 9.45}, {"member": "n = 4 (Al40Ca4Ge4N48)", "r²SCAN+rVV10": 9.89, "r²SCAN": 9.92, "PBEsol": 10.61, "LDA": 10.35, "HSE06": 9.81}, {"member": "n = 6 (Al36Ca6Ge6N48)", "r²SCAN+rVV10": 9.88, "r²SCAN": 9.91, "PBEsol": 10.62, "LDA": 10.35, "HSE06": 9.78}, {"member": "n = 8 (Al32Ca8Ge8N48)", "r²SCAN+rVV10": 10.47, "r²SCAN": 10.57, "PBEsol": 11.21, "LDA": 10.88, "HSE06": 10.43}, {"member": "n = 12 (Al24Ca12Ge12N48)", "r²SCAN+rVV10": 11.33, "r²SCAN": 11.38, "PBEsol": 12.12, "LDA": 11.82, "HSE06": 11.1}], "agreement": {"margin": 0.05, "all methods": {"on_each_member's_sign": {"agree": 6, "disagree": 0}, "on_each_pair's_order": {"agree": 14, "disagree": 0, "too_close_to_tell": 1}}, "r²SCAN against r²SCAN+rVV10": {"on_each_member's_sign": {"agree": 6, "disagree": 0}, "on_each_pair's_order": {"agree": 14, "disagree": 0, "too_close_to_tell": 1}, "mean_difference": 0.0417, "mean_absolute_difference_as_percent_of_the_mean_size": 0.4, "mean_absolute_difference_in_changes_between_members_as_percent_of_their_mean_size": 3.5}, "PBEsol against r²SCAN+rVV10": {"on_each_member's_sign": {"agree": 6, "disagree": 0}, "on_each_pair's_order": {"agree": 14, "disagree": 0, "too_close_to_tell": 1}, "mean_difference": 0.717, "mean_absolute_difference_as_percent_of_the_mean_size": 7.1, "mean_absolute_difference_in_changes_between_members_as_percent_of_their_mean_size": 7.1}, "LDA against r²SCAN+rVV10": {"on_each_member's_sign": {"agree": 6, "disagree": 0}, "on_each_pair's_order": {"agree": 14, "disagree": 0, "too_close_to_tell": 1}, "mean_difference": 0.435, "mean_absolute_difference_as_percent_of_the_mean_size": 4.3, "mean_absolute_difference_in_changes_between_members_as_percent_of_their_mean_size": 5.8}, "HSE06 against r²SCAN+rVV10": {"on_each_member's_sign": {"agree": 6, "disagree": 0}, "on_each_pair's_order": {"agree": 14, "disagree": 0, "too_close_to_tell": 1}, "mean_difference": -0.08, "mean_absolute_difference_as_percent_of_the_mean_size": 0.8, "mean_absolute_difference_in_changes_between_members_as_percent_of_their_mean_size": 10.1}}}, {"quantity": "the wurtzite phase's e33, in C/m²", "methods_and_checks": ["DFT, for one domain at 0 K, from structures that the learned potential PET-MAD proposed. Each functional has its own relaxations. Against measurements, the constants e of stress-free cells in r²SCAN+rVV10 had errors of −13 to +24% (14 values) in AlN and its alloys."], "members": [{"member": "n = 0 (Al48N48)", "r²SCAN+rVV10": 1.51, "r²SCAN": 1.46, "PBEsol": 1.59, "LDA": 1.64, "HSE06": 1.53}, {"member": "n = 2 (Al44Ca2Ge2N48)", "r²SCAN+rVV10": 1.48, "r²SCAN": 1.43, "PBEsol": 1.55, "LDA": 1.61, "HSE06": 1.49}, {"member": "n = 4 (Al40Ca4Ge4N48)", "r²SCAN+rVV10": 1.44, "r²SCAN": 1.38, "PBEsol": 1.5, "LDA": 1.57, "HSE06": 1.44}, {"member": "n = 6 (Al36Ca6Ge6N48)", "r²SCAN+rVV10": 1.34, "r²SCAN": 1.29, "PBEsol": 1.41, "LDA": 1.49, "HSE06": 1.33}, {"member": "n = 8 (Al32Ca8Ge8N48)", "r²SCAN+rVV10": 1.16, "r²SCAN": 1.09, "PBEsol": 1.24, "LDA": 1.33, "HSE06": 1.11}, {"member": "n = 12 (Al24Ca12Ge12N48)", "r²SCAN+rVV10": 1.36, "r²SCAN": 1.29, "PBEsol": 1.42, "LDA": 1.52, "HSE06": 1.33}], "agreement": {"margin": 0.015, "all methods": {"on_each_member's_sign": {"agree": 6, "disagree": 0}, "on_each_pair's_order": {"agree": 14, "disagree": 0, "too_close_to_tell": 1}}, "r²SCAN against r²SCAN+rVV10": {"on_each_member's_sign": {"agree": 6, "disagree": 0}, "on_each_pair's_order": {"agree": 14, "disagree": 0, "too_close_to_tell": 1}, "mean_difference": -0.0583, "mean_absolute_difference_as_percent_of_the_mean_size": 4.2, "mean_absolute_difference_in_changes_between_members_as_percent_of_their_mean_size": 7.6}, "PBEsol against r²SCAN+rVV10": {"on_each_member's_sign": {"agree": 6, "disagree": 0}, "on_each_pair's_order": {"agree": 14, "disagree": 0, "too_close_to_tell": 1}, "mean_difference": 0.07, "mean_absolute_difference_as_percent_of_the_mean_size": 5.1, "mean_absolute_difference_in_changes_between_members_as_percent_of_their_mean_size": 7.1}, "LDA against r²SCAN+rVV10": {"on_each_member's_sign": {"agree": 6, "disagree": 0}, "on_each_pair's_order": {"agree": 15, "disagree": 0}, "mean_difference": 0.145, "mean_absolute_difference_as_percent_of_the_mean_size": 10.5, "mean_absolute_difference_in_changes_between_members_as_percent_of_their_mean_size": 13.8}, "HSE06 against r²SCAN+rVV10": {"on_each_member's_sign": {"agree": 6, "disagree": 0}, "on_each_pair's_order": {"agree": 14, "disagree": 0, "too_close_to_tell": 1}, "mean_difference": -0.01, "mean_absolute_difference_as_percent_of_the_mean_size": 1.4, "mean_absolute_difference_in_changes_between_members_as_percent_of_their_mean_size": 21.3}}}, {"quantity": "the wurtzite phase's d33 with its plane clamped, in pm/V", "methods_and_checks": ["DFT, for one domain at 0 K, from structures that the learned potential PET-MAD proposed. Each functional has its own relaxations. Against measurements, the constants d of stress-free cells in r²SCAN+rVV10 had errors of −22 to +28% (9 values) in AlN and its alloys."], "members": [{"member": "n = 0 (Al48N48)", "r²SCAN+rVV10": 3.92, "r²SCAN": 3.81, "PBEsol": 4.48, "LDA": 4.43, "HSE06": 4.02}, {"member": "n = 2 (Al44Ca2Ge2N48)", "r²SCAN+rVV10": 4.11, "r²SCAN": 3.99, "PBEsol": 4.67, "LDA": 4.65, "HSE06": 4.19}, {"member": "n = 4 (Al40Ca4Ge4N48)", "r²SCAN+rVV10": 4.33, "r²SCAN": 4.18, "PBEsol": 4.91, "LDA": 4.91, "HSE06": 4.36}, {"member": "n = 6 (Al36Ca6Ge6N48)", "r²SCAN+rVV10": 4.3, "r²SCAN": 4.13, "PBEsol": 4.89, "LDA": 4.92, "HSE06": 4.28}, {"member": "n = 8 (Al32Ca8Ge8N48)", "r²SCAN+rVV10": 3.94, "r²SCAN": 3.72, "PBEsol": 4.55, "LDA": 4.65, "HSE06": 3.81}, {"member": "n = 12 (Al24Ca12Ge12N48)", "r²SCAN+rVV10": 5.39, "r²SCAN": 5.16, "PBEsol": 6.07, "LDA": 6.22, "HSE06": 5.21}], "agreement": {"margin": 0.05, "all methods": {"on_each_member's_sign": {"agree": 6, "disagree": 0}, "on_each_pair's_order": {"agree": 12, "disagree": 1, "too_close_to_tell": 2}}, "r²SCAN against r²SCAN+rVV10": {"on_each_member's_sign": {"agree": 6, "disagree": 0}, "on_each_pair's_order": {"agree": 13, "disagree": 0, "too_close_to_tell": 2}, "mean_difference": -0.167, "mean_absolute_difference_as_percent_of_the_mean_size": 3.8, "mean_absolute_difference_in_changes_between_members_as_percent_of_their_mean_size": 10.6}, "PBEsol against r²SCAN+rVV10": {"on_each_member's_sign": {"agree": 6, "disagree": 0}, "on_each_pair's_order": {"agree": 13, "disagree": 0, "too_close_to_tell": 2}, "mean_difference": 0.597, "mean_absolute_difference_as_percent_of_the_mean_size": 13.8, "mean_absolute_difference_in_changes_between_members_as_percent_of_their_mean_size": 8.7}, "LDA against r²SCAN+rVV10": {"on_each_member's_sign": {"agree": 6, "disagree": 0}, "on_each_pair's_order": {"agree": 12, "disagree": 0, "too_close_to_tell": 3}, "mean_difference": 0.632, "mean_absolute_difference_as_percent_of_the_mean_size": 14.6, "mean_absolute_difference_in_changes_between_members_as_percent_of_their_mean_size": 24.7}, "HSE06 against r²SCAN+rVV10": {"on_each_member's_sign": {"agree": 6, "disagree": 0}, "on_each_pair's_order": {"agree": 13, "disagree": 0, "too_close_to_tell": 2}, "mean_difference": -0.02, "mean_absolute_difference_as_percent_of_the_mean_size": 2.1, "mean_absolute_difference_in_changes_between_members_as_percent_of_their_mean_size": 23.9}}}, {"quantity": "the wurtzite phase's thickness coupling kt², in %", "methods_and_checks": ["DFT, for one domain at 0 K, from structures that the learned potential PET-MAD proposed. Each functional has its own relaxations. Against measurements, the coupling of stress-free cells in r²SCAN+rVV10 had errors of −4 to +94% (7 values) in AlN and its alloys."], "members": [{"member": "n = 0 (Al48N48)", "r²SCAN+rVV10": 6.8, "r²SCAN": 6.4, "PBEsol": 7.6, "LDA": 7.9, "HSE06": 7.1}, {"member": "n = 2 (Al44Ca2Ge2N48)", "r²SCAN+rVV10": 6.8, "r²SCAN": 6.4, "PBEsol": 7.4, "LDA": 7.9, "HSE06": 7.0}, {"member": "n = 4 (Al40Ca4Ge4N48)", "r²SCAN+rVV10": 6.6, "r²SCAN": 6.2, "PBEsol": 7.3, "LDA": 7.8, "HSE06": 6.7}, {"member": "n = 6 (Al36Ca6Ge6N48)", "r²SCAN+rVV10": 6.2, "r²SCAN": 5.7, "PBEsol": 6.8, "LDA": 7.4, "HSE06": 6.2}, {"member": "n = 8 (Al32Ca8Ge8N48)", "r²SCAN+rVV10": 4.7, "r²SCAN": 4.1, "PBEsol": 5.4, "LDA": 6.0, "HSE06": 4.4}, {"member": "n = 12 (Al24Ca12Ge12N48)", "r²SCAN+rVV10": 6.8, "r²SCAN": 6.2, "PBEsol": 7.4, "LDA": 8.3, "HSE06": 6.6}], "agreement": {"margin": 0.15, "all methods": {"on_each_member's_sign": {"agree": 6, "disagree": 0}, "on_each_pair's_order": {"agree": 9, "disagree": 2, "too_close_to_tell": 4}}, "r²SCAN against r²SCAN+rVV10": {"on_each_member's_sign": {"agree": 6, "disagree": 0}, "on_each_pair's_order": {"agree": 11, "disagree": 0, "too_close_to_tell": 4}, "mean_difference": -0.483, "mean_absolute_difference_as_percent_of_the_mean_size": 7.7, "mean_absolute_difference_in_changes_between_members_as_percent_of_their_mean_size": 13.6}, "PBEsol against r²SCAN+rVV10": {"on_each_member's_sign": {"agree": 6, "disagree": 0}, "on_each_pair's_order": {"agree": 10, "disagree": 0, "too_close_to_tell": 5}, "mean_difference": 0.667, "mean_absolute_difference_as_percent_of_the_mean_size": 10.6, "mean_absolute_difference_in_changes_between_members_as_percent_of_their_mean_size": 11.2}, "LDA against r²SCAN+rVV10": {"on_each_member's_sign": {"agree": 6, "disagree": 0}, "on_each_pair's_order": {"agree": 10, "disagree": 0, "too_close_to_tell": 5}, "mean_difference": 1.23, "mean_absolute_difference_as_percent_of_the_mean_size": 19.5, "mean_absolute_difference_in_changes_between_members_as_percent_of_their_mean_size": 20.8}, "HSE06 against r²SCAN+rVV10": {"on_each_member's_sign": {"agree": 6, "disagree": 0}, "on_each_pair's_order": {"agree": 11, "disagree": 0, "too_close_to_tell": 4}, "mean_difference": 0.0167, "mean_absolute_difference_as_percent_of_the_mean_size": 2.9, "mean_absolute_difference_in_changes_between_members_as_percent_of_their_mean_size": 34.4}}}, {"quantity": "the wurtzite phase's C33, in GPa", "methods_and_checks": ["DFT, for one domain at 0 K, from structures that the learned potential PET-MAD proposed. Each functional has its own relaxations. Against measurements, the stiffness of stress-free cells in r²SCAN+rVV10 had errors of −16 to +14% (19 values) in AlN and its alloys."], "members": [{"member": "n = 0 (Al48N48)", "r²SCAN+rVV10": 384.0, "r²SCAN": 384.0, "PBEsol": 354.0, "LDA": 371.0, "HSE06": 381.0}, {"member": "n = 2 (Al44Ca2Ge2N48)", "r²SCAN+rVV10": 359.0, "r²SCAN": 359.0, "PBEsol": 331.0, "LDA": 347.0, "HSE06": 357.0}, {"member": "n = 4 (Al40Ca4Ge4N48)", "r²SCAN+rVV10": 332.0, "r²SCAN": 331.0, "PBEsol": 306.0, "LDA": 321.0, "HSE06": 330.0}, {"member": "n = 6 (Al36Ca6Ge6N48)", "r²SCAN+rVV10": 313.0, "r²SCAN": 312.0, "PBEsol": 289.0, "LDA": 303.0, "HSE06": 312.0}, {"member": "n = 8 (Al32Ca8Ge8N48)", "r²SCAN+rVV10": 294.0, "r²SCAN": 292.0, "PBEsol": 272.0, "LDA": 286.0, "HSE06": 292.0}, {"member": "n = 12 (Al24Ca12Ge12N48)", "r²SCAN+rVV10": 252.0, "r²SCAN": 251.0, "PBEsol": 233.0, "LDA": 244.0, "HSE06": 254.0}], "agreement": {"margin": 1.5, "all methods": {"on_each_member's_sign": {"agree": 6, "disagree": 0}, "on_each_pair's_order": {"agree": 15, "disagree": 0}}, "r²SCAN against r²SCAN+rVV10": {"on_each_member's_sign": {"agree": 6, "disagree": 0}, "on_each_pair's_order": {"agree": 15, "disagree": 0}, "mean_difference": -0.833, "mean_absolute_difference_as_percent_of_the_mean_size": 0.3, "mean_absolute_difference_in_changes_between_members_as_percent_of_their_mean_size": 1.5}, "PBEsol against r²SCAN+rVV10": {"on_each_member's_sign": {"agree": 6, "disagree": 0}, "on_each_pair's_order": {"agree": 15, "disagree": 0}, "mean_difference": -24.8, "mean_absolute_difference_as_percent_of_the_mean_size": 7.7, "mean_absolute_difference_in_changes_between_members_as_percent_of_their_mean_size": 8.6}, "LDA against r²SCAN+rVV10": {"on_each_member's_sign": {"agree": 6, "disagree": 0}, "on_each_pair's_order": {"agree": 15, "disagree": 0}, "mean_difference": -10.3, "mean_absolute_difference_as_percent_of_the_mean_size": 3.2, "mean_absolute_difference_in_changes_between_members_as_percent_of_their_mean_size": 4.3}, "HSE06 against r²SCAN+rVV10": {"on_each_member's_sign": {"agree": 6, "disagree": 0}, "on_each_pair's_order": {"agree": 15, "disagree": 0}, "mean_difference": -1.33, "mean_absolute_difference_as_percent_of_the_mean_size": 0.6, "mean_absolute_difference_in_changes_between_members_as_percent_of_their_mean_size": 3.2}}}]}